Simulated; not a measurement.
{"subject": "Segregation of Cu as an interstitial, at charge 0, to the Σ13 (510)[001] symmetric tilt boundary of Si (diamond)", "series": ["Guests as interstitials at the Σ13 (510)[001] symmetric tilt boundary of Si (diamond), in which the guest or its charge changes", "Cu as an interstitial, at charge 0, at the grain boundaries of Si (diamond), in which the boundary changes"], "method": "Plane-wave PAW r²SCAN, at a cutoff of 450 eV, with no spin–orbit coupling, zero-point energy or entropy. The periodic cell has 232 sites and one guest for every 1.51 nm² of the boundary, 10.9 Å from its images. Its size is fixed, and its second boundary is 15.7 Å away. The learned potential PET-MAD proposed forms at the boundary from 90 starts. r²SCAN relaxed 10 of those forms, mostly the likeliest to be lowest, and then 9 distortions of its lowest. The perfect crystal, in a cell of 216 sites, was searched likewise. Throughout, the perfect crystal included, the guest is an added atom. It may prefer another sort of site, which isn't compared here. A guest beside a vacancy wasn't tried, and a large one may lie lower there. Relaxations ran to 0.015 eV/Å, looser than the program's default, on 4 k-points with a Gaussian smearing of 0.01 eV. Each energy is a single point, with a search for lower electronic states, extrapolated to no smearing. The other cells' meshes are about as dense. The other methods are such single points on r²SCAN's lowest structures, scaled to their own volume of Si: HSE06 (360 eV, lengths × 0.999), DD-PBE0 (360 eV, lengths × 1.0024) and PBEsol (360 eV, lengths × 0.9978). DD-PBE0 is the dielectric-dependent hybrid, with 8.5% of exact exchange, from r²SCAN's ε∞ of the crystal. The hybrids' search is the program's lighter one, without its test of stability. Levels are one-electron energies, averaged over the k-points and counted from the perfect crystal's valence edge in the same method. Up to four near the gap are listed, if they lie in it or have a fifth of their weight near the guest. Neighbours are an element's atoms up to 1.25 times as far as its nearest. A segregation energy is a form's energy less that of the guest's lowest form in the perfect crystal, so a negative one means that the boundary binds it. Whether the guest would dissolve or precipitate isn't tested.", "known_errors": "In our tests on 11 cases in semiconductors, twice the area moved the lowest segregation energy by 0.02 eV on average (5% of the mean size, and at most 0.15 eV). Harder searches on other potentials found a form over 0.05 eV lower, in the bulk or at the boundary, in none of 20 random cases.", "lab_check": "Too few measurements could be compared to pass or fail our segregation energies in semiconductors. The mean error of r²SCAN was 0.62 eV for 3 enthalpies in polycrystalline Si (52% of their size, with all of ours too weakly bound). The median of three of our higher-energy boundaries stood for a polycrystal.", "clean_boundary": {"method": "r²SCAN", "crystal": "diamond", "sigma": 13, "disorientation_deg": 22.62, "energy_J_m2": 0.705, "excess_volume_A": 0.25, "work_of_separation_J_m2": 2.79, "roomiest_hole_radius_A": 2.68, "roomiest_hole_radius_in_the_bulk_A": 2.36, "repeat_in_coincidence_cells": 1, "found_by": "A search of 2,244 trials on interatomic potentials, ranked by the learned PET-MAD, varied the grains' slide, the boundary's number of atoms and its repeat, at the crystal's composition. r²SCAN relaxed the lowest candidates, and this is the lowest of those that ended soundly, or the simplest that ties with it. Another form lies within 3% of its energy.", "parted_faces": "That work of separation is to the faces that its cut leaves. "}, "gap_of_the_perfect_crystal_eV": {"r²SCAN": 0.77, "HSE06": 1.14, "DD-PBE0": 0.99, "PBEsol": 0.47}, "doubts": ["Some of these results are doubtful; see the notes after them."], "in_the_perfect_crystal": [{"form": "interstitial", "r²SCAN": {"nearest_site_of_the_clean_cell_A": 2.35, "guest_to_neighbours_A": {"Si": [2.42, 2.42, 2.42, 2.42, 2.73, 2.73, 2.73, 2.74, 2.74, 2.74]}, "guest_Voronoi_volume_A3": 15.1, "largest_move_of_the_host_A": 0.06, "guest_Bader_charge_e": 0.1, "cell_moment_muB": 0.01, "levels": [{"eV": 0.78, "filling": 0.5, "share_on_the_guest": 0.08, "share_within_3.2_A": 0.24}]}, "HSE06": {"levels": [{"eV": 1.13, "filling": 0.8, "share_on_the_guest": 0.08, "share_within_3.2_A": 0.24}, {"eV": 1.19, "filling": 0.2, "share_on_the_guest": 0.07, "share_within_3.2_A": 0.2}]}}], "at_the_boundary": [{"form": "interstitial, 1.2 Å from the plane", "such_places_per_nm2": 2.65, "r²SCAN": {"nearest_site_of_the_clean_cell_A": 2.17, "guest_to_neighbours_A": {"Si": [2.3, 2.31, 2.35, 2.38, 2.43, 2.47]}, "guest_Voronoi_volume_A3": 18.5, "largest_move_of_the_host_A": 0.14, "guest_Bader_charge_e": -0.11, "levels": [{"eV": 0.84, "filling": 0.5, "share_on_the_guest": 0.08, "share_within_3.2_A": 0.21}], "segregation_energy_eV": -0.53}, "HSE06": {"levels": [{"eV": 1.18, "filling": 0.5, "share_on_the_guest": 0.09, "share_within_3.2_A": 0.22}]}}, {"form": "interstitial, 0.6 Å from the plane", "such_places_per_nm2": 2.65, "r²SCAN": {"nearest_site_of_the_clean_cell_A": 2.41, "guest_to_neighbours_A": {"Si": [2.41, 2.44, 2.5, 2.58, 2.6, 2.74, 2.89]}, "guest_Voronoi_volume_A3": 17.7, "largest_move_of_the_host_A": 0.06, "guest_Bader_charge_e": 0.07, "levels": [{"eV": 0.66, "filling": 0.5, "share_on_the_guest": 0.12, "share_within_3.2_A": 0.32}], "segregation_energy_eV": -0.48}}, {"form": "interstitial, 0.3 Å from the plane", "such_places_per_nm2": 2.65, "r²SCAN": {"nearest_site_of_the_clean_cell_A": 2.2, "guest_to_neighbours_A": {"Si": [2.34, 2.34, 2.34, 2.34, 2.38, 2.45]}, "guest_Voronoi_volume_A3": 17.5, "largest_move_of_the_host_A": 0.16, "guest_Bader_charge_e": -0.13, "levels": [{"eV": 0.8, "filling": 0.5, "share_on_the_guest": 0.09, "share_within_3.2_A": 0.27}], "segregation_energy_eV": -0.46}}, {"form": "interstitial, 0.6 Å from the plane", "such_places_per_nm2": 2.65, "r²SCAN": {"nearest_site_of_the_clean_cell_A": 2.12, "guest_to_neighbours_A": {"Si": [2.28, 2.31, 2.34, 2.43, 2.52, 2.82]}, "guest_Voronoi_volume_A3": 17.4, "largest_move_of_the_host_A": 0.17, "guest_Bader_charge_e": -0.11, "levels": [{"eV": 0.8, "filling": 0.5, "share_on_the_guest": 0.07, "share_within_3.2_A": 0.28}], "segregation_energy_eV": -0.37}}, {"form": "interstitial, 2.2 Å from the plane", "such_places_per_nm2": 2.65, "r²SCAN": {"nearest_site_of_the_clean_cell_A": 2.31, "guest_to_neighbours_A": {"Si": [2.38, 2.44, 2.45, 2.52, 2.61, 2.86]}, "guest_Voronoi_volume_A3": 19.1, "largest_move_of_the_host_A": 0.08, "guest_Bader_charge_e": 0.07, "levels": [{"eV": 0.77, "filling": 0.5, "share_on_the_guest": 0.11, "share_within_3.2_A": 0.29}], "segregation_energy_eV": -0.35}}, {"form": "interstitial, 3.6 Å from the plane", "such_places_per_nm2": 2.65, "r²SCAN": {"nearest_site_of_the_clean_cell_A": 2.43, "guest_to_neighbours_A": {"Si": [2.47, 2.49, 2.5, 2.51, 2.57, 2.64, 2.93, 2.98, 2.99]}, "guest_Voronoi_volume_A3": 17.7, "largest_move_of_the_host_A": 0.08, "guest_Bader_charge_e": 0.1, "levels": [{"eV": 0.75, "filling": 0.5, "share_on_the_guest": 0.12, "share_within_3.2_A": 0.31}], "segregation_energy_eV": -0.32}}], "lowest_form": {"segregation_energy_eV": {"r²SCAN": -0.53, "HSE06": -0.46, "DD-PBE0": -0.46, "PBEsol": -0.41}, "agreement": "The methods agree on the sign. In r²SCAN, HSE06, DD-PBE0 and PBEsol the boundary binds the guest. They span 0.12 eV, or 23% of the largest."}, "structure": {"about": "The lowest form at the boundary, relaxed in r²SCAN, in Å, from the guest outwards. The boundary is normal to z.", "cell": [[10.888, 0.0, 0.0], [5.444, 13.88, 0.0], [0.0, 0.0, 31.462]], "atoms": "Cu 0.00 0.00 0.00; Si 0.01 -0.42 -2.27; Si 0.54 -0.01 2.24; Si -1.94 -1.03 -0.85; Si 1.97 0.69 -1.13; Si -1.30 -1.49 1.41; Si 1.44 1.79 0.92; Si -0.37 3.35 0.65; Si -3.58 0.71 -1.15; Si 3.62 -1.05 -0.81; Si -0.80 1.27 3.61; Si 2.29 -1.39 2.94; Si -0.25 -3.59 1.70; Si -2.14 2.65 2.18; Si 1.33 -2.08 -3.26; Si -1.28 0.72 -3.85; Si 2.63 -3.04 -1.57; Si -2.62 2.23 -2.66; Si -1.44 3.87 -1.44; Si -2.83 -3.08 -1.59; Si 2.82 2.23 -2.68; Si -4.04 1.76 0.89; Si 1.50 -4.29 0.16; Si -3.22 -1.34 2.94; Si 4.19 -1.48 1.40; Si 3.34 2.66 2.22; Si 0.81 -3.08 3.80; Si -2.04 -0.36 4.68; Si -4.96 -0.01 2.11; Si -1.34 -4.58 -2.69; Si 1.37 3.31 -4.21; Si -2.71 -0.94 -4.79; Si 0.64 5.47 0.96; Si 2.75 -0.93 -4.80; Si 0.71 2.37 5.04; Si -4.15 -2.05 -3.25; Si -0.02 -3.60 -4.38; Si 0.09 1.75 -5.41; Si 4.19 0.70 -3.82; Si 3.99 3.87 -1.44; Si -2.04 -5.19 1.47; Si 3.42 -0.37 4.69; Si -0.03 4.91 -3.13; Si 0.14 -5.69 -1.24; Si -3.94 -4.30 0.17; Si -5.43 -0.40 -2.16; Si -0.60 -2.04 5.48; Si 2.18 3.90 3.94; Si 4.69 1.24 3.61; Si 5.07 3.35 0.65; Si 2.57 5.60 -0.56; Si -2.88 5.59 -0.56; Si 3.40 -5.19 1.47; Si -3.26 3.90 3.93; Si 2.01 0.71 6.17; Si -1.35 -2.49 -5.94; Si 1.41 0.11 -6.45; Si -4.06 3.31 -4.20; Si -4.64 -3.08 3.80; Si 1.21 5.91 3.17; Si -5.70 -3.59 1.70; Si -1.11 6.93 0.24; Si -3.44 0.72 6.18; Si 1.41 6.59 -2.32; Si 1.98 -4.73 5.02; Si 0.69 -0.96 7.15; Si -0.62 3.34 6.72; Si -2.54 -6.25 3.49; Si -4.04 0.11 -6.45; Si 1.39 -5.19 -5.40; Si -1.31 2.83 -6.96; Si 4.09 -2.50 -5.94; Si -1.93 4.88 5.59; Si 0.01 -1.45 -7.56; Si -3.46 -4.73 5.02; Si 2.90 -6.26 3.49; Si -2.02 -3.63 6.55; Si -2.64 -6.22 -3.82; Si -1.32 5.99 -4.80; Si -2.71 4.39 -5.84; Si 2.73 4.39 -5.84; Si 2.80 -6.22 -3.81; Si -5.47 -3.60 -4.37; Si -5.30 -5.69 -1.24; Si 5.54 1.75 -5.40; Si 5.41 4.90 -3.13; Si -0.66 6.54 4.50; Si 4.34 6.93 0.24; Si -2.02 1.75 7.76; Si 3.51 4.88 5.60; Si 6.09 5.47 0.96; Si 3.42 -3.64 6.56; Si 6.17 2.37 5.04; Si -6.04 -2.05 5.49; Si -2.63 1.19 -7.99; Si -4.05 -5.19 -5.40; Si -2.69 -4.10 -6.99; Si 2.82 1.19 -7.99; Si 2.75 -4.10 -6.99; Si 4.14 2.83 -6.95; Si -6.79 -4.57 -2.68; Si -4.75 -0.97 7.16; Si 3.42 1.74 7.75; Si 4.12 5.98 -4.80; Si -0.66 0.09 8.75; Si 0.61 -6.24 6.17; Si 2.07 -2.56 8.19; Si 4.83 3.34 6.72; Si -3.37 -2.56 8.20; Si 1.40 -3.05 -8.60; Si 4.78 6.54 4.50; Si -1.34 -0.37 -9.19; Si 1.36 5.44 -7.46; Si -0.73 -5.19 7.75; Si 0.03 -6.84 -6.40; Si -5.43 -1.45 -7.56; Si 0.72 4.44 8.29; Si 6.65 5.90 3.17; Si 0.03 3.87 -8.62; Si 2.06 6.01 7.13; Si 6.85 6.58 -2.32; Si -1.33 -5.75 -7.99; Si 1.48 2.24 -9.58; Si 4.78 0.09 8.75; Si -4.04 -3.04 -8.60; Si 2.06 2.84 9.34; Si -4.84 -6.24 6.16; Si 4.11 -0.37 -9.19; Si -2.00 -1.51 9.81; Si 0.66 -4.12 9.30; Si -3.39 2.84 9.34; Si 0.70 1.19 10.34; Si 3.44 -1.51 9.81; Si -3.97 2.24 -9.58; Si 0.09 -4.72 -9.57; Si 0.11 0.72 -10.72; Si 2.69 -1.96 -10.26; Si -2.75 -1.96 -10.26; Si -5.42 -6.84 -6.40; Si 5.47 3.87 -8.61; Si -6.18 -5.20 7.75; Si -4.78 -4.12 9.30; Si 6.16 4.44 8.28; Si -2.06 -6.83 8.79; Si -0.65 5.49 9.90; Si -1.42 4.99 -10.15; Si -0.66 -3.07 10.96; Si -4.75 1.18 10.34; Si 2.70 6.54 -9.02; Si 6.81 5.43 -7.46; Si -2.74 6.54 -9.02; Si 2.11 -0.41 11.37; Si -1.31 -3.64 -11.07; Si -2.04 3.89 10.95; Si -3.34 -0.41 11.37; Si -5.36 -4.72 -9.58; Si -6.78 -5.75 -7.99; Si 7.50 6.00 7.13; Si 1.99 -5.75 10.34; Si 4.02 4.99 -10.14; Si -2.69 3.33 -11.24; Si 2.75 3.33 -11.24; Si 1.28 -0.92 -11.95; Si 5.55 0.72 -10.72; Si 3.41 3.89 10.94; Si -0.72 2.21 11.92; Si 4.80 5.49 9.90; Si -3.46 -5.75 10.34; Si -0.82 2.25 -12.25; Si 1.38 -6.37 -10.71; Si 0.79 -1.95 12.49; Si -4.17 -0.92 -11.95; Si -6.11 -3.07 10.96; Si -2.12 -4.71 11.93; Si 4.72 2.22 11.92; Si -0.15 -2.64 -12.82; Si -4.07 -6.37 -10.71; Si 0.88 3.97 -12.56; Si -2.01 0.56 13.06; Si -0.10 5.98 -11.81; Si 3.33 -4.71 11.93; Si 4.63 2.25 -12.25; Si 0.70 6.57 11.54; Si -7.50 -6.83 8.79; Si -6.76 -3.64 -11.07; Si -4.66 -1.95 12.49; Si -2.58 -5.25 -12.14; Si 3.43 0.57 13.06; Si 2.87 -5.25 -12.14; Si 2.12 4.98 12.61; Si 0.68 3.30 13.42; Si -3.33 4.98 12.61; Si -0.54 -0.97 14.16; Si 2.06 -3.61 13.59; Si -5.60 -2.64 -12.82; Si 2.35 -0.41 -14.04; Si 5.35 5.97 -11.81; Si 1.61 -3.98 -13.62; Si -3.09 -0.41 -14.04; Si -1.32 1.20 -14.27; Si -3.39 -3.61 13.59; Si -0.74 -6.22 13.07; Si 6.32 3.97 -12.56; Si 6.14 6.57 11.54; Si -3.83 -3.98 -13.62; Si -2.08 -2.52 -14.34; Si 1.94 1.69 14.49; Si 4.12 1.20 -14.27; Si 3.37 -2.52 -14.34; Si -3.50 1.69 14.49; Si 4.91 -0.97 14.16; Si 6.12 3.30 13.42; Si -1.22 -6.65 -13.54; Si -1.51 -2.97 14.91; Si 0.18 -4.69 14.60; Si 1.44 4.42 -14.78; Si 0.58 0.29 -15.57; Si -1.92 6.02 14.29; Si 3.93 -2.97 14.91; Si -6.19 -6.22 13.07; Si -0.48 4.30 15.17; Si 3.53 6.02 14.29; Si 0.68 -5.74 -14.84; Si -2.25 2.96 -15.50; Si 3.20 2.96 -15.50; Si -5.26 -4.69 14.60; Si -4.86 0.29 -15.57; Si -6.66 -6.65 -13.54; Si 4.96 4.30 15.17; Si -4.76 -5.74 -14.84; Si 2.46 6.53 -15.08; Si 6.89 4.42 -14.78; Si 7.90 6.53 -15.08"}, "notes_on_the_results": {"doubts": ["In DD-PBE0, in the perfect crystal, the program questioned a state or an energy (uneven_filling).", "In PBEsol, at the boundary, an electron or hole lies mostly in the host's states and not at the guest, so the energy depends on the cell's size and k-points."]}, "run_times": ["relaxations with the learned potential PET-MAD, which propose the guest's sites, 2 runs (216 to 232 atoms): 232 to 574 s each on 16 vCPUs (AMD EPYC).", "r²SCAN relaxation, 3 runs (216 to 232 atoms): 112 to 189 s each on 8 vCPUs (AMD EPYC).", "r²SCAN relaxation, in which at least one calculation stopped for want of memory, 8 runs: 134 to 382 s each on 8 vCPUs (AMD EPYC).", "r²SCAN relaxation, 2 runs (217 atoms): 432 to 669 s each on 16 vCPUs (AMD EPYC).", "r²SCAN relaxation, 19 runs (217 to 233 atoms): 24 to 52 s each on one H200.", "r²SCAN relaxation, 6 runs (217 to 233 atoms): 39 to 53 s each on one H100.", "r²SCAN single point, with a search for lower electronic states, in the DFT code, 6 runs (216 to 233 atoms): 15 to 25 s each on one H200.", "r²SCAN band edges of the perfect crystal (2 atoms): 3 s on 16 vCPUs (AMD EPYC).", "HSE06 stresses of the perfect crystal, for its lattice, in the DFT code (2 atoms): 7 s on 16 vCPUs (AMD EPYC).", "HSE06 single point, with a search for lower electronic states, in the DFT code, 3 runs (217 to 233 atoms): 31 to 153 s each on one H200.", "HSE06 single point, with a search for lower electronic states, in the DFT code (216 atoms): 40 s on one H100.", "HSE06 band edges of the perfect crystal (2 atoms): 5 s on 16 vCPUs (AMD EPYC).", "r²SCAN electronic permittivity of the perfect crystal (2 atoms): 3 s on 16 vCPUs (AMD EPYC).", "DD-PBE0 stresses of the perfect crystal, for its lattice, in the DFT code (2 atoms): 12 s on 16 vCPUs (AMD EPYC).", "DD-PBE0 single point, with a search for lower electronic states, in the DFT code, 3 runs (216 to 232 atoms): 31 to 35 s each on one H200.", "DD-PBE0 band edges of the perfect crystal (2 atoms): 5 s on 16 vCPUs (AMD EPYC).", "PBEsol stresses of the perfect crystal, for its lattice, in the DFT code (2 atoms): 3 s on 16 vCPUs (AMD EPYC).", "PBEsol single point, with a search for lower electronic states, in the DFT code, 3 runs (216 to 232 atoms): 12 to 17 s each on one H200.", "PBEsol band edges of the perfect crystal (2 atoms): 4 s on 16 vCPUs (AMD EPYC).", "r²SCAN relaxation, in which at least one calculation stopped for want of memory, 9 runs: 269 to 539 s each on 16 vCPUs (AMD EPYC).", "r²SCAN single point, with a search for lower electronic states, in the DFT code (232 atoms): 255 s on 16 vCPUs (AMD EPYC).", "r²SCAN single point, with a search for lower electronic states, in the DFT code, 2 runs (233 atoms): 24 to 25 s each on one H100.", "DD-PBE0 single point, with a search for lower electronic states, in the DFT code (233 atoms): 42 s on one H100.", "PBEsol single point, with a search for lower electronic states, in the DFT code (233 atoms): 22 s on one H100."]}